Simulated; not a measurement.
{"formula": "Bi2SbAs", "space_group": "R3m", "property": "band gap", "method": {"name": "HSE06, without phonons or spin–orbit coupling, but for the values that name the coupling", "program": "dft", "known_error": "In our tests HSE06 closed several narrow gaps, of up to 0.3 eV, and an optical one of 0.75 eV. A zero can also be false where the real crystal has a lower symmetry."}, "values": {"band_gap_eV": 0.0, "band_gap_with_spin_orbit_eV": 0.0}, "structure": {"cell": {"a": 4.195, "c": 25.155}, "sites": [["Bi", "3a", 0, 0, 0], ["Bi", "3a", 0, 0, 0.1831], ["Sb", "3a", 0, 0, 0.3999], ["As", "3a", 0, 0, 0.5743]], "relaxed_in": "r²SCAN+rVV10", "starting_structure": "a calculated one from the Alexandria database"}, "ground_state": {"method": "r²SCAN+rVV10", "program": "dft", "energy_above_hull_meV_per_atom": 59, "band_gap_eV": 0.0, "band_gap_with_spin_orbit_eV": 0.0, "magnetic_order": "none"}, "notes_on_the_results": {"notes": ["The valence and conduction bands overlap, by at least 0.43 eV.", "When HSE06 is made self-consistent with spin–orbit coupling, any gap is still under 0.05 eV."]}, "run_times": {"this_property": ["HSE06 single point with band energies (4 atoms, 196 k-points, bands at 8 k-points): 40 s on 16 vCPUs (AMD EPYC).", "HSE06+SOC single point with band energies (4 atoms, 196 k-points, bands at 3 k-points): 4.6 min on 16 vCPUs (AMD EPYC).", "Together these used 84 vCPU-minutes."]}}